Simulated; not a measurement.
{"subject": "Diffusion of one Ta adatom on Rh(111) under 1.5% of biaxial compression", "series": ["Adatoms on Rh(111) under 1.5% of biaxial compression, in which the adatom changes", "Ta adatoms on Rh(111), under strain, in which the biaxial strain changes"], "substrate": "The cell has Rh₆₄ and one adatom, in 10.53 × 10.53 Å at 60°, and is 22.1 Å high. It was cut from the fcc crystal (a = 3.780 Å in PBEsol), with close-packed rows along x, and its lowest 32 atoms are held. The clean slab was relaxed in each semilocal method, also from one random shake, which found nothing lower by over 0.02 eV. No other reconstruction was tried, whatever the real face does.", "method": {"PBEsol": "Plane-wave PAW in the DFT code, with a cutoff of 420 eV (the middle of a smooth one), 3 × 3 k-points centred on Γ, Gaussian smearing of 0.15 eV extrapolated to zero, and a dipole correction. Sites and saddles were run without spin, unless a test of each found a lower magnetic state. Each site and saddle is converged to 0.03 eV/Å on DFT's own forces, and each saddle's DFT curvature along its path is negative or nearly zero, unless a doubt says otherwise. Forces had an SCF tolerance of 1e-6 eV an atom, which is looser than the default. Each energy had the default, and the program's search for lower electronic states. In a magnetic slab that search keeps the order of the slab's moments.", "r²SCAN+rVV10": "Converged in the same way at its own lattice constant (+0.2%), with a cutoff of 450 eV. Its points began at PBEsol's, and it had no search of its own for other sites or paths.", "RPBE": "Converged in the same way at its own lattice constant (+1.9%), with a cutoff of 420 eV. Its points began at PBEsol's, and it had no search of its own for other sites or paths.", "search": "The learned potential PET-MAD-S v1.6.0, corrected to this case's 11 PBEsol points, proposed the structures. From 6 unlike places it found 2 sites and traced 2 paths between sites, and 4 exchanges with one surface atom, of which DFT followed the lowest if it came within about 0.6 eV of the hops. Every energy here is DFT's, but which sites a saddle joins, and the stability of each point in other directions, rest on that corrected potential. An exchange that DFT didn't follow can still end far below the adatom's lowest site.", "left_out": "The energies have no zero-point or thermal part, and no spin–orbit coupling. The cell is neutral, and the surface has no defects but those named."}, "known_errors": ["No measurement on a strained, capped, alloyed or partly covered metal was compared. Against 87 measured barriers on flat faces, mostly of metals, r²SCAN+rVV10's median error is 26% (0.08 eV), more often too high than too low, which misses our mark of 20%. Between cases that share an adatom or a substrate and differ by over 0.1 eV, it has the right order in 169 of 186 pairs, with a mean error of 47% of the mean difference. The measurements have errors too, and those of different laboratories sometimes differ severalfold. On the 67 that all three have, the median errors are 25% in r²SCAN+rVV10, 26% in PBEsol and 19% in RPBE.", "Against 26 measured adsorption energies of metal atoms, nearly all on metals, r²SCAN+rVV10's median error is 26% (0.53 eV; always guessing the measured median gives 15%), and it binds too strongly in 21. That misses our mark of 10%.", "A harder search from other starts, begun on another potential, was made for 24 random cases of this sort. It changed none of 31 barriers by over 0.03 eV, and 2 more had a value in only one of the searches. Rearranged structures are only met by chance, and it met one over 0.1 eV below the usual search's lowest in 1 of those cases. In one its lowest site was 1.6 eV (20%) higher.", "In 15 random cases on flat metals, two more layers with a finer k-mesh and more vacuum changed barriers by a mean of 0.01 eV (2% of their mean size) and at most 0.03 eV, and adsorption energies by a mean of 0.04 eV (1% or less of their mean size) and at most 0.14 eV. In 1 case the larger cell gave no barrier. In one more the two cells' lowest sites were unlike structures, 2.8 eV apart.", "In 11 random cases on flat metals, a wider cell changed barriers by a mean of 0.01 eV (3% of their mean size) and at most 0.07 eV, and adsorption energies by a mean of 0.04 eV (1% of their mean size) and at most 0.11 eV. In one more the two cells' lowest sites were unlike structures, 1.1 eV apart."], "meanings": "An adsorption energy is from the clean slab and the free atom, and is negative where the atom binds. A barrier for hopping is the highest saddle on the lowest route that was found from the adatom's lowest site to a copy of it, less that site's energy. A structure counts as rearranged, and not as a site, if an atom of the slab has left its place, or if the adatom lies over 2 Å below where it would touch the slab from above (by covalent radii).", "doubts": ["Some of these results are doubtful; see the notes after them."], "energies_eV": {"barrier for hopping, in the easiest direction": {"PBEsol": 0.393, "r²SCAN+rVV10": 0.39, "RPBE": 0.368}, "adsorption energy": {"PBEsol": -8.545, "r²SCAN+rVV10": -7.955, "RPBE": -7.149}}, "agreement_between_methods": ["The barrier for hopping spans 0.025 eV among these 3 methods, or 7% of their mean size.", "The adsorption energy spans 1.396 eV among these 3 methods, or 18% of their mean size.", "They agree on the sign of each energy that more than one of them gives."], "rates_per_second": {"about": "At 25, 100, 250 and 400 °C, for crossing one copy of that saddle from the site that its barrier counts from, by transition-state theory with no tunnelling or recrossing. Every method takes PBEsol's prefactors, which treat the adatom alone, on a held slab, as a quantum harmonic oscillator. The prefactors haven't been checked against measurements, and an error of 0.1 eV in a barrier changes a rate 49-fold at 25 °C and 5.6-fold at 400 °C.", "hopping, in the easiest direction": {"prefactor": "2.3e12, 2.3e12, 2.3e12, 2.3e12 (from vibrations of 2.8, 2.9 and 5.9 THz at the site, and 3.6 and 5.8 THz across the saddle)", "PBEsol": "5.3e5, 1.1e7, 3.8e8, 2.6e9", "r²SCAN+rVV10": "6.0e5, 1.3e7, 4.1e8, 2.8e9", "RPBE": "1.4e6, 2.5e7, 6.6e8, 4.1e9", "fastest_over_slowest": "2.6, 2.2, 1.7, 1.5"}}, "routes_in_PBEsol": {"barrier for hopping, in the easiest direction": "Routes of this height span the whole plane. On the corrected potential one of them has 2 moves, of 1.5 and 1.5 Å, and advances by (-2.6, 0.0) Å."}, "sites_and_saddles_in_PBEsol": {"lowest site": {"place": "an hcp hollow (above an atom of the second layer)", "nearest_neighbours_A": "3 Rh at 2.32", "height_over_the_clean_slab's_outermost_atom_A": 1.78, "most_displaced_atom_of_the_slab": "Rh, by 0.14 Å", "adatom's_Bader_charge_e": 1.04, "adatom's_Hirshfeld_moment_muB": 0.0, "change_in_the_work_function_eV": -1.03, "atoms_around_the_adatom_A": "Ta 0.00 0.00 0.00; Rh -1.40 0.81 -1.68; Rh 0.00 -1.61 -1.68; Rh 1.40 0.81 -1.68; Rh -2.65 -1.53 -1.76; Rh 0.00 3.06 -1.76; Rh 2.65 -1.53 -1.76; Rh 0.00 0.00 -3.94"}, "saddle of the hop": {"energy_over_the_lowest_site_eV": 0.393, "place": "a bridge", "nearest_neighbours_A": "2 Rh at 2.27, 1 Rh at 2.64", "height_over_the_clean_slab's_outermost_atom_A": 1.77, "most_displaced_atom_of_the_slab": "Rh, by 0.22 Å", "adatom's_Bader_charge_e": 1.03, "adatom's_Hirshfeld_moment_muB": 0.0, "change_in_the_work_function_eV": -0.99, "adatom's_rough_share_of_the_motion_along_the_path": 0.89, "atoms_around_the_adatom_A": "Ta 0.00 0.00 0.00; Rh -0.81 -1.21 -1.74; Rh 0.65 1.30 -1.74; Rh 1.86 -1.07 -1.54; Rh -2.04 1.18 -1.63; Rh 0.58 -3.41 -1.75; Rh 3.24 1.21 -1.75; Rh -3.41 -1.10 -1.76; Rh -0.75 3.50 -1.76; Rh -0.75 0.44 -3.93"}, "other site 1": {"energy_over_the_lowest_site_eV": 0.196, "place": "an fcc hollow (above no atom of the second layer)", "nearest_neighbours_A": "3 Rh at 2.32", "height_over_the_clean_slab's_outermost_atom_A": 1.83, "most_displaced_atom_of_the_slab": "Rh, by 0.16 Å", "adatom's_Bader_charge_e": 1.04, "adatom's_Hirshfeld_moment_muB": 0.0, "change_in_the_work_function_eV": -1.02, "atoms_around_the_adatom_A": "Ta 0.00 0.00 0.00; Rh -1.38 -0.80 -1.69; Rh 0.00 1.60 -1.69; Rh 1.38 -0.80 -1.69; Rh -2.66 1.53 -1.81; Rh 2.66 1.53 -1.81; Rh 0.00 -3.07 -1.81"}}, "clean_surface": {"work_function_eV": {"PBEsol": 5.33, "r²SCAN+rVV10": 5.27, "RPBE": 4.99}, "top_layer's_d_band_centre_from_the_Fermi_level_eV": {"PBEsol": {"Rh": -1.96}}, "largest_Hirshfeld_moment_of_an_atom_muB": {"PBEsol": 0.0, "r²SCAN+rVV10": 0.38, "RPBE": 0.0}}, "free_atom": {"moment_muB": {"PBEsol": 3.0, "r²SCAN+rVV10": 3.0, "RPBE": 3.0}}, "notes_on_the_results": {"doubts": ["The clean slab is magnetic in r²SCAN+rVV10 (up to 0.38 μB on an atom), but not in PBEsol and RPBE. That magnetism may be an error of the functional, which its values then carry."]}, "run_times": ["r²SCAN+rVV10 relaxation of a bulk metal in the DFT code (1 atoms): 9 s on 8 vCPUs (AMD EPYC).", "r²SCAN+rVV10 relaxation of a clean slab (64 atoms): 1,171 s on 16 vCPUs (AMD EPYC).", "PBEsol relaxation of a bulk metal in the DFT code (1 atoms): 8 s on 8 vCPUs (AMD EPYC).", "PBEsol relaxation of a clean slab, 2 runs (64 atoms): 50 to 258 s each on 16 vCPUs (AMD EPYC).", "search for sites and paths on the learned potential PET-MAD-S v1.6.0 (65 atoms): 160 s on 8 vCPUs (AMD EPYC).", "PBEsol single points that steer the search in the DFT code, 2 runs (65 atoms): 18 to 20 s each on one H100.", "search for sites and paths on the learned potential PET-MAD-S v1.6.0, corrected to the DFT points so far, 2 runs (65 atoms): 159 to 173 s each on 8 vCPUs (AMD EPYC, Intel Xeon).", "PBEsol points that settle a minimum, and its search for lower states, in the DFT code, 2 runs (65 atoms): 32 to 36 s each on one H100.", "PBEsol points that settle a saddle, and its search for lower states, in the DFT code (65 atoms): 34 s on one H100.", "PBEsol single point of a clean slab, with the search for lower states, in the DFT code (64 atoms): 338 s on 16 vCPUs (AMD EPYC).", "PBEsol states of a free atom in the DFT code (1 atoms): 16 s on 8 vCPUs (AMD EPYC).", "PBEsol single points for the adatom's vibrations in the DFT code, 2 runs (65 atoms): 21 to 23 s each on one H100.", "r²SCAN+rVV10 single point of a clean slab, with the search for lower states, in the DFT code (64 atoms): 376 s on 16 vCPUs (AMD EPYC).", "r²SCAN+rVV10 states of a free atom in the DFT code (1 atoms): 49 s on 8 vCPUs (AMD EPYC).", "r²SCAN+rVV10 points that settle a minimum, and its search for lower states, in the DFT code, 2 runs (65 atoms): 52 to 75 s each on one H100.", "r²SCAN+rVV10 points that settle a saddle, and its search for lower states, in the DFT code (65 atoms): 76 s on one H100.", "RPBE relaxation of a bulk metal in the DFT code (1 atoms): 8 s on 8 vCPUs (AMD EPYC).", "RPBE relaxation of a clean slab, 2 runs (64 atoms): 40 to 307 s each on 16 vCPUs (AMD EPYC, Intel Xeon).", "RPBE single point of a clean slab, with the search for lower states, in the DFT code (64 atoms): 496 s on 16 vCPUs (Intel Xeon).", "RPBE states of a free atom in the DFT code (1 atoms): 17 s on 8 vCPUs (AMD EPYC).", "RPBE points that settle a minimum, and its search for lower states, in the DFT code, 2 runs (65 atoms): 72 to 75 s each on one H100.", "RPBE points that settle a saddle, and its search for lower states, in the DFT code (65 atoms): 34 s on one H100."]}